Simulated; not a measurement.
{"formula": "Cs2MnVS4", "space_group": "Fddd", "property": "effective masses", "method": {"name": "r²SCAN+rVV10 without spin–orbit coupling or phonons, as the bare bands' conductivity masses, averaged over each edge's carriers at 300 K", "program": "The DFT code and BoltzTraP2 26.3.1", "known_error": "We have no test on magnets or on bands as narrow as its holes', whose masses depend strongly on the functional, and whose real carriers often hop as small polarons."}, "notes": ["A carrier's mass is the harmonic mean over directions.", "The distance to the next band is the least at one k-point, among the states within 0.1 eV of the edge.", "A density-of-states mass is that of one band with both spins which would hold as many carriers.", "The moments are held in their order, which a real crystal may have lost at 300 K. Another order, even of nearly the same energy, can halve or double a heavy mass.", "Values are capped at 50 mₑ. A heavier mass is only rough, and the interpolation's noise can make it far too light.", "Coordinates of k are in the reciprocal axes of the conventional cell.", "The remaining notes are on the crystal's structure and ground state.", "Without a U, the gap in r²SCAN+rVV10 of a compound with moments on an open d shell can be several times too narrow.", "r²SCAN+rVV10 can choose the wrong magnetic order, or give one to a crystal that really has none."], "caution": "Some of these results are doubtful; see the notes after them.", "structure": {"origin_choice": 2, "cell": {"a": 5.639, "b": 13.944, "c": 24.38}, "sites": [["Cs", "16g", -0.375, 0.125, 0.3022], ["Mn", "8a", 0.125, 0.125, 0.125], ["V", "8b", 0.125, 0.125, 0.625], ["S", "32h", 0.1026, 0.2829, 0.9265]], "relaxed_in": "r²SCAN+rVV10", "starting_structure": "a calculated one from the Alexandria database"}, "values": {"electron_mass_mₑ": 2.6, "electron_masses_by_direction_mₑ": {"along a": 0.99, "along b": 7.9, "along c": 26}, "electron_density_of_states_mass_mₑ": 2.8, "effective_density_of_conduction_states_at_300_K_per_cm3": 1.2e+20, "conduction_bottom_at": "Γ", "distance_to_the_next_conduction_band_of_its_spin_eV": 0.0, "distance_to_the_conduction_bottom_of_the_other_spin_eV": 0.67, "hole_mass_mₑ": 3.6, "hole_masses_by_direction_mₑ": {"along a": 1.3, "along b": 44, "along c": "over 50"}, "hole_density_of_states_mass_mₑ": 5.6, "effective_density_of_valence_states_at_300_K_per_cm3": 3.3e+20, "valence_top_at": "near k = (0.53, 0.05, 0.01)", "distance_to_the_next_valence_band_of_its_spin_eV": 0.0, "distance_to_the_valence_top_of_the_other_spin_eV": 0.54}, "ground_state": {"method": "r²SCAN+rVV10", "program": "dft", "energy_above_hull_meV_per_atom": 16, "magnetic_order": "ferrimagnetic", "kind_of_order_is_decided_in_this_method": false}, "notes_on_the_results": {"notes": ["Holes, whose edge lies at a point near k = (0.53, 0.05, 0.01): 1.26 mₑ along a, 44.3 along b and 67 along c, with a harmonic mean of 3.62. Their density-of-states mass, that of one band with both spins which would hold as many carriers as all their valleys do, is 5.55 mₑ. At the edge's own wavevector, the next band of its spin lies 0.04 eV lower. Among the states within 0.1 eV of the edge, that vertical distance falls to zero. The other spin's edge lies about 0.54 eV lower.", "The gap of these bands, 0.47 eV, is well under HSE06's, 1.92, but HSE06 can overstate the gaps of such compounds, so either may be the nearer.", "The real crystal may be a metal, without these band edges.", "The remaining notes are on the crystal's structure and ground state.", "The crystal's relaxation moved far from the starting structure.", "The magnetic order is undecided, since the lowest states are too close to rank with confidence."]}, "run_times": {"this_property": ["r²SCAN+rVV10 single point with band energies, 6 runs (16 atoms, 96 k-points, spin-polarised): from 21 s (bands at 1 k-point) to 1.8 min (bands at 320 k-points) on 16 vCPUs, summing to 7.0 min.", "BoltzTraP2, band interpolation and Boltzmann transport (16 atoms, 6 bands, 581 irreducible k-points): 7 s on 4 vCPUs (AMD EPYC).", "Together these used 1.9 vCPU-hours."]}}